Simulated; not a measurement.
{"formula": "LaYTeS", "space_group": "R3m", "property": "relaxed structure and formation energy", "method": {"name": "r²SCAN+rVV10", "program": "dft"}, "notes": ["A learned potential took the relaxation's first steps, and DFT finished it. No distortion of lower symmetry was looked for, except any that an order of spins or orbitals brings, so the crystal may be unstable against one.", "The values with spin–orbit coupling rest on a further run, with no atom moved. All the others leave it out.", "The hull is built from a list of measured and predicted phases of these elements, in the same method. Most of those were relaxed by a learned potential and then loosely by DFT, which in a few left the potential's cell as it was.", "In our tests the cohesive energies of 22 transition metals missed by 0.4 eV per atom on average, and a compound carries its elements' errors in proportion.", "The states at the Fermi level are averaged over about 0.1 eV.", "Our list of phases has no other structure of this formula, so none was compared."], "structure": {"cell": {"a": 4.109, "c": 22.176}, "sites": [["La", "3a", 0, 0, 0], ["Y", "3a", 0, 0, 0.194], ["Te", "3a", 0, 0, 0.4346], ["S", "3a", 0, 0, 0.5935]], "relaxed_in": "r²SCAN+rVV10", "before_relaxation": {"source": "a calculated one from the Alexandria database", "space_group": "R3m", "cell": {"a": 4.127, "c": 22.225}, "sites": [["La", "3a", 0, 0, 0], ["Y", "3a", 0, 0, 0.1941], ["Te", "3a", 0, 0, 0.4347], ["S", "3a", 0, 0, 0.5938]]}}, "values": {"formation_energy_eV_per_atom": -2.022, "energy_above_hull_meV_per_atom": 53, "cohesive_energy_eV_per_atom": 5.56, "band_gap_eV": 0.0, "states_at_fermi_level_per_eV_per_atom": 0.14, "unenhanced_sommerfeld_coefficient_mJ_per_K2_per_mol_of_atoms": 0.33, "density_g_per_cm3": 5.95, "volume_Å3_per_atom": 27.02, "magnetic_order": "none", "formation_energy_with_spin_orbit_eV_per_atom": -2.019, "band_gap_with_spin_orbit_eV": 0.0, "states_at_fermi_level_with_spin_orbit_per_eV_per_atom": 0.13, "dimensions_of_bonding": 3, "is_polar": true, "nearest_neighbours_Å": {"Y–S": 2.79, "La–S": 2.87, "Y–Te": 3.14}, "neighbours": {"La": "3 S at 2.87 Å and 3 Te at 3.27 Å [LaS₃Te₃ octahedron, angles 78 to 95°]", "Y": "3 S at 2.79 Å and 3 Te at 3.14 Å [YS₃Te₃ trigonal prism]", "Te": "3 Y at 3.14 Å and 3 La at 3.27 Å", "S": "3 Y at 2.79 Å and 3 La at 2.87 Å"}, "shortest_distances_of_other_pairs_Å": {"La–Y": 3.89}, "lowest_mixture_of_other_formulas": [{"formula": "LaTe", "space_group": "Fm-3m", "share_of_atoms": 0.5, "formation_energy_eV_per_atom": -1.842, "structure_is_from": "the Materials Project"}, {"formula": "YS", "space_group": "Fm-3m", "share_of_atoms": 0.5, "formation_energy_eV_per_atom": -2.308, "structure_is_from": "the Materials Project"}], "energy_above_that_mixture_meV_per_atom": 53}, "notes_on_the_results": {"notes": ["Through its 3 Te and 3 S, La shares a face with 1 Y, edges with 6 La and 3 Y, and corners with 9 Y. Through its 3 Te and 3 S, Y shares a face with 1 La, edges with 3 La and 6 Y, and corners with 9 La.", "The formation energy is relative to double hcp La, hcp Y (ferromagnetic in r²SCAN+rVV10, unlike the real metal; the moments lower that metal by about 40 meV per Y atom), trigonal Te and orthorhombic S₈.", "No lower state came from starting with parallel spins.", "It has no gap, as the valence and conduction bands overlap, by at least 0.39 eV.", "With spin–orbit coupling it has no gap, as the valence and conduction bands overlap by at least 0.39 eV. Without it there is none, as they overlap by at least 0.39 eV. The two overlaps come from different k-points, so a change in them needn't all be the coupling's."], "on_the_method": {"known_error": "On compounds with a large volume per atom in our tests, it missed measured formation enthalpies by 0.06 eV per atom and volumes by 1.7% on average. Its competing phases and elements may have used any of our builds. Put on one zero, their energies agreed within 0.13 meV per atom in nine of ten, but about one magnetic run in fifty ended in another state."}}, "run_times": {"relaxation_and_ground_state": ["The learned potential PET-MAD, first guess at the structure, which DFT may not use (4 atoms): 12 s on 4 vCPUs (AMD EPYC).", "r²SCAN+rVV10 single point, 4 runs (4 atoms): from 7 s (338 k-points, light settings) to 12 s (338 k-points, spin-polarised, light settings) on 4 vCPUs (AMD EPYC), summing to 38 s.", "r²SCAN+rVV10 relaxation, 2 runs (4 atoms, 5 steps): 10 s (196 k-points) and 14 s (392 k-points) on 4 vCPUs (AMD EPYC).", "r²SCAN+rVV10 relaxation (4 atoms, 2,048 k-points, 5 steps): 21 s on 16 vCPUs (AMD EPYC).", "r²SCAN+rVV10 single point with band energies, 3 runs (4 atoms, 500 k-points): from 9 s (bands at 20 k-points) to 15 s (bands at 213 k-points) on 4 vCPUs (AMD EPYC), summing to 35 s.", "r²SCAN+rVV10 single point with band energies (4 atoms, 500 k-points, bands at 739 k-points): 13 s on 16 vCPUs (AMD EPYC).", "r²SCAN+rVV10 single point with density of states (4 atoms, 1,372 k-points): 18 s on 4 vCPUs (AMD EPYC).", "r²SCAN+rVV10+SOC single point with density of states (4 atoms, 1,372 k-points): 19 s on 16 vCPUs (AMD EPYC).", "r²SCAN+rVV10+SOC single point with band energies (4 atoms, 1,372 k-points, bands at 12 k-points): 18 s on 16 vCPUs (AMD EPYC).", "Together these used 27 vCPU-minutes."]}}